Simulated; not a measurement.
{"formula": "Cr2O3", "space_group": "R-3c", "property": "the electronic and static permittivities, Born charges and optical vibrations at Γ", "method": {"name": "the dielectric response, starting from the crystal as relaxed in LDA", "program": "our DFT code", "run_in": "LDA", "as_run": ["Our DFT code calculated the response to a field and the vibrations at Γ by perturbation theory in LDA, for the relaxed crystal, in its magnetic order."], "by_quantity": ["birefringence: LDA, of the electrons alone, at long wavelengths; in size", "refractive index: LDA, of the electrons alone, at long wavelengths"], "in_general": "Perturbation theory gives the electronic permittivity and, except in most magnets, the Born charges. Where it can't take the ground state's functional, another stands in. Harmonic vibrations give the ions' part. Against measurements, r²SCAN's electronic permittivity was typically 5% off (HSE06's 2%), at worst 31% high or 66% low, and the top frequency 3%. Across 120 crystals, r²SCAN's static permittivity was typically 4% off below 20, and 21% above. Our DFT code gives the electrons' response and force constants. A repeat uses VASP. Our own scripts take slopes where runs give only forces or Berry phases, impose symmetry and sum rules, find the modes, and apply Gonze and Lee's formulas.", "caveats": ["In our tests r²SCAN's ε∞ was 7% above measurement in GaAs, but 29% in Cu₂O, whose band edge has d states."]}, "notes": ["Our DFT code calculated the response to a field and the vibrations at Γ by perturbation theory in LDA, for the relaxed crystal, in its magnetic order."], "caution": "Some of these results are doubtful; see the notes after them.", "values": {"electronic_permittivity": 16.11, "static_permittivity": 20.3, "refractive_index": 4.014, "birefringence": 0.093, "lowest_optical_vibration_at_Γ_in_cm⁻¹": 212, "highest_vibration_at_Γ_without_the_longitudinal_shift_in_cm⁻¹": 680, "highest_vibration_at_Γ_with_the_longitudinal_shift_in_cm⁻¹": 691}, "structure": {"cell": {"a": 4.72, "c": 13.778}, "sites": [["Cr", "12c", 0, 0, 0.1588], ["O", "18e", 0.3222, 0, 0.25]], "relaxed_in": "LDA", "starting_structure": "a measured one from the Crystallography Open Database"}, "notes_on_the_results": {"notes": ["Electronic permittivity ε∞, with the ions held: 15.86 in the plane of a and b and 16.62 along c, with a mean of 16.11. Well below the gap and above the vibrations, the mean gives a refractive index of 4.014, and the birefringence is 0.093, with the higher index for a field along c. In LDA, whose gaps are usually too narrow, the least direct gap is only 0.90 eV, so the index and the figures that follow from it may be too large. In our tests r²SCAN's ε∞ was 7% above measurement in GaAs, but 29% in Cu₂O, whose band edge has d states.", "Born charges in e, as means over directions: Cr +2.78 (principal values +2.58, +2.58 and +3.18), O −1.86 (principal values −2.84, −2.23 and −0.50).", "Static permittivity, with the ions free and the cell held: 19.3 in the plane of a and b and 22.4 along c, with a mean of 20.3. Of the 4.22 that the ions add to the mean, 1.70 comes from the vibration at 530 cm⁻¹ (kinetic energy 82% O and 18% Cr), 1.32 from that at 577 cm⁻¹ (85% O and 15% Cr) and 0.59 from that at 393 cm⁻¹ (83% O and 17% Cr). The polar vibrations' mean frequency, weighted by what each adds and taken over inverse squares, is 524 cm⁻¹.", "Optical vibrations at Γ, without the longitudinal shift, run from 212 to 680 cm⁻¹, and number 27. The lowest one's kinetic energy is 85% Cr and 15% O, and the highest one's 99% O. With the field that a long polar wave brings, the highest frequency in any direction is 691 cm⁻¹, and that vibration's kinetic energy is 84% O and 16% Cr."], "on_the_method": {"caveats": ["In LDA, whose gaps are usually too narrow, the least direct gap is only 0.90 eV, so the index and the figures that follow from it may be too large."]}}, "run_times": {"this_calculation": ["Our DFT code, LDA DFPT Γ-point phonons, permittivity and Born charges with their ground state (10 atoms, 320 k-points, 384-point k-mesh for the field's response in a reduced basis, spin-polarised): 3.6 min on 16 vCPUs (AMD EPYC)."]}}